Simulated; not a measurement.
{"material": "Pd on InGaP₂(110)", "family": "semiconductors under one contact", "design": {"semiconductor": "InGaP2", "face": "(110)", "contact": "Pd"}, "name": "Pd on InGaP₂(110)", "semiconductor": "InGaP2", "semiconductor_face": "(110)", "contact": "Pd", "contact_structure": "fcc", "contact_space_group": "Fm-3m", "spin": "none, so any magnetic order is left out", "terminating_element": null, "segregated_element": null, "method": "Periodic cells of alternating semiconductor and contact, each with two interfaces and its own orientation of the contact, which takes the strain. The learned potential PET-MAD chose each cell's endings and arrangement. Our DFT code then relaxed all but the semiconductor's middle in r²SCAN (PAW, 480 eV). A barrier joins r²SCAN's Fermi level to the bulk's HSE06 band edges through the electrostatic potential in that middle, with spin–orbit coupling in the valence edge. It and the interface energy are means of the cell's two interfaces. The interface energy is against the bulk semiconductor and the strained contact, whose strain energy is the learned potential's, at the chemical potentials given, which are in the middle of any range that is left free, and against the pure element for any added atoms. That with no reservoir has each cell at the potentials that favour it least, of those that the two crystals allow with the difference between the two mixed elements held as given. A relaxation has settled once its forces are under 0.12 eV/Å and the next step promises under 0.03 eV, or once they are under 0.35 eV/Å and two steps have gained under 0.03 eV.", "check_against_measurements": {"summary": "The calculated electron barriers were compared with 84 published values, for cleanly laid metals and a few silicides on 16 semiconductors, and their difference between two semiconductors under one contact was 0.42 eV off (root mean square), or 0.38 eV without two partly finished cases. Diamond, SiC, GaN and ZnO were then set aside, as their barriers had been 0.6 to 1.2 eV off in separate checks of changing the contact, and on the other eleven it was 0.30 eV off, against 0.58 eV for predicting none, with barriers that were 0.16 eV too low on average, and nearly 0.4 eV on ZnS, ZnTe and CdTe. The difference between two contacts on one III–V crystal was worse than predicting none, and so was that between two nitrides or other such compounds on Si or Ge. On Ge, counting a later comparison, six of the seven contacts that were calculated under 0.35 eV measure 0.49 to 0.60. The ordered alloys, InAs, GaSb, AlSb, AlP, BP, BAs, BeTe, CdSe, the polar faces of CdS, compound contacts on any of these but Si and Ge, hole barriers, interface energies and the effect of changing the face are unchecked.", "properties": {"electron barrier": {"bar": "missed, with an error in a change of 0.42 eV, against a bar of 0.40 and 1.50 for predicting no change, once two partly finished cases are counted", "least_change_taken_as_resolved": "0.45 eV"}}, "failed": {"a barrier's change between two contacts on one III–V crystal": "an error in a change of 0.22 eV, against a bar of 0.40 and 0.17 for predicting no change", "a barrier's change between two nitrides or other such compounds on Si or Ge": "an error in a change of 0.36 eV, against a bar of 0.40 and 0.26 for predicting no change"}}, "notes": ["every interface is clean and at 0 K; the search lets the outer 3 to 4 Å of each crystal mix, which for a reactive metal can take up most or all of the contact, as that may be only 11 Å thick", "the search is short and can miss the lowest arrangement, and the barriers have no image lowering or band bending", "the k-mesh is shifted to leave out the zone's centre, so states at a band's very edge aren't sampled; a negative barrier means that the Fermi level lies in the band, and its size is rough", "VASP supplied the band edges' small steps from the k-mesh to the true extrema, and the spin–orbit shift", "the two mixed elements' chemical potentials differ as the energies of formation of InP and GaP do, or as nearly as the contact allows", "InGaP₂ is an ordered crystal, which stands for the alloy with equal parts"], "caution": "Some of these results are doubtful; see the notes after them.", "electron_barrier_eV": 0.95, "hole_barrier_eV": 0.78, "hse06_band_gap_eV": 1.73, "interface_energy_J_per_m2": -2.31, "interface_energy_with_no_reservoir_J_per_m2": -2.24, "values_are": "means over the cells", "cells_without_a_result": 0, "barrier_standard_error_eV": 0.07, "barrier_standard_error_is": "from the 0.14 eV by which such a contact's cells usually scatter", "chemical_potentials_against_the_elements_eV": {"In": -0.35, "Ga": -0.64, "P": -0.35, "Pd": 0.0}, "cells": [{"contact_face": "(111)", "contact_strains_percent": [-0.2, -5.5], "area_angstrom2": 68.6, "formula": "Ga26In23P45Pd66", "electron_barrier_eV": 0.9, "hole_barrier_eV": 0.83, "interface_energy_J_per_m2": -2.31, "k_mesh": [4, 4, 1], "largest_force_eV_per_angstrom": 0.058, "relaxation_settled": true, "thickest_mixed_layer_angstrom": 7.7, "contact_atoms": 66, "contact_atoms_over_3.6_angstrom_from_the_semiconductors": 1, "structure_from_the_learned_potential": {"lattice_angstrom": [[4.002, 5.714, 0.0], [-8.004, 5.714, 0.0], [-3.537, 2.569, 43.634]], "species": ["P", "P", "Ga", "Ga", "Pd", "Pd", "Pd", "Pd", "Pd", "Pd", "Pd", "Pd", "Pd", "Pd", "Pd", "P", "Pd", "Ga", "In", "In", "Pd", "Pd", "Ga", "Pd", "Pd", "Pd", "Pd", "Pd", "In", "P", "In", "Pd", "Pd", "P", "P", "Pd", "P", "Ga", "P", "P", "Ga", "Ga", "In", "In", "In", "P", "P", "P", "Ga", "P", "Ga", "P", "Ga", "P", "P", "In", "P", "In", "P", "In", "Ga", "P", "Ga", "P", "Ga", "P", "P", "In", "P", "In", "P", "In", "Ga", "P", "Ga", "P", "Ga", "P", "P", "In", "P", "In", "P", "In", "Ga", "P", "Ga", "P", "Ga", "P", "P", "P", "P", "In", "In", "In", "Ga", "Ga", "P", "Ga", "P", "P", "P", "P", "P", "In", "In", "In", "Pd", "Pd", "Pd", "Pd", "Ga", "Pd", "Pd", "Pd", "Pd", "Ga", "Pd", "Pd", "In", "Pd", "P", "P", "Pd", "Pd", "Pd", "Pd", "Pd", "Pd", "Pd", "Pd", "Pd", "Pd", "Pd", "Ga", "Ga", "P", "Pd", "Pd", "Pd", "Pd", "Pd", "Pd", "Pd", "Pd", "Pd", "Pd", "Pd", "Pd", "Pd", "Pd", "Pd", "Pd", "Pd", "Pd", "Pd", "Pd", "Pd", "Pd"], "cartesian_positions_angstrom": [[-5.113, 9.754, -18.892], [-1.048, 6.05, -18.576], [-5.297, 5.454, -18.502], [1.711, 7.63, -18.46], [-2.87, 4.667, -18.162], [-0.041, 0.474, -18.254], [-3.069, 9.034, -18.095], [1.12, 5.243, -17.96], [-0.55, 8.198, -17.681], [-5.866, 7.896, -17.698], [-0.569, 3.201, -17.34], [-3.677, 6.594, -16.418], [-1.052, 5.822, -16.221], [-4.801, 10.341, -16.158], [-6.044, 5.161, -16.131], [-3.236, 8.75, -15.781], [1.608, 7.022, -15.765], [0.194, 1.326, -15.889], [-2.839, 3.893, -15.525], [0.813, 4.26, -15.188], [-1.124, 8.248, -14.986], [-5.437, 7.937, -14.8], [-2.661, 6.483, -13.909], [-4.624, 5.079, -13.803], [-0.751, 2.62, -13.602], [-3.216, 9.253, -13.459], [2.564, 5.534, -13.411], [-0.178, 6.092, -13.388], [-6.889, 6.394, -13.254], [1.572, 7.402, -12.224], [-0.972, 8.395, -12.136], [-2.609, 4.243, -12.16], [1.701, 3.098, -12.038], [-0.285, 4.348, -11.876], [-4.417, 10.067, -11.681], [-5.948, 4.955, -11.238], [-6.078, 7.191, -10.282], [-3.779, 5.658, -10.22], [-1.897, 7.094, -10.047], [1.876, 6.93, -10.054], [-4.053, 11.508, -9.797], [-0.087, 5.576, -9.807], [-5.957, 8.488, -8.065], [-2.082, 2.865, -8.045], [-1.955, 8.606, -8.015], [-3.993, 4.504, -8.062], [-4.003, 10.101, -7.925], [0.008, 4.279, -7.892], [-4.002, 5.714, -6.003], [-2.001, 7.021, -6.003], [4.002, 5.714, -6.003], [-6.003, 7.021, -6.003], [0.0, 5.714, -6.003], [2.001, 7.021, -6.003], [-4.002, 4.406, -4.002], [-2.001, 8.57, -4.002], [-4.002, 10.119, -4.002], [2.001, 2.857, -4.002], [0.0, 4.406, -4.002], [-2.001, 2.857, -4.002], [-4.002, 5.714, -2.001], [-2.001, 7.021, -2.001], [4.002, 5.714, -2.001], [-6.003, 7.021, -2.001], [0.0, 5.714, -2.001], [2.001, 7.021, -2.001], [-4.002, 4.406, 0.0], [-2.001, 8.57, 0.0], [-4.002, 10.119, 0.0], [2.001, 2.857, 0.0], [0.0, 4.406, 0.0], [-2.001, 2.857, 0.0], [-4.002, 5.714, 2.001], [-2.001, 7.021, 2.001], [4.002, 5.714, 2.001], [-6.003, 7.021, 2.001], [0.0, 5.714, 2.001], [2.001, 7.021, 2.001], [-4.002, 4.406, 4.002], [-2.001, 8.57, 4.002], [-4.002, 10.119, 4.002], [2.001, 2.857, 4.002], [0.0, 4.406, 4.002], [-2.001, 2.857, 4.002], [-4.002, 5.714, 6.003], [-2.001, 7.021, 6.003], [4.002, 5.714, 6.003], [-6.003, 7.021, 6.003], [0.0, 5.714, 6.003], [2.001, 7.021, 6.003], [-3.992, 10.075, 7.953], [0.013, 4.382, 7.957], [-4.039, 4.38, 7.971], [-2.017, 2.92, 7.949], [-5.992, 8.552, 8.045], [-2.011, 8.505, 8.09], [-4.008, 11.474, 9.831], [0.004, 5.752, 9.853], [1.991, 7.046, 9.88], [-4.013, 5.647, 9.953], [-5.987, 6.985, 10.05], [-2.017, 6.981, 10.156], [-4.156, 10.62, 12.024], [0.292, 4.919, 12.082], [-4.237, 4.595, 12.176], [-2.218, 1.961, 12.299], [-5.922, 7.214, 12.619], [-1.897, 7.437, 12.786], [-1.877, 4.626, 12.791], [2.121, 4.064, 13.226], [-2.335, 10.066, 13.231], [-0.32, 0.682, 13.824], [-0.217, 3.191, 13.932], [-3.911, 6.038, 13.972], [-3.949, 3.204, 14.104], [0.467, 6.173, 14.107], [-4.334, 8.453, 14.966], [-2.124, 9.331, 15.627], [-1.566, 5.029, 15.719], [1.09, 3.879, 15.894], [-6.536, 6.88, 16.028], [-1.265, 2.285, 15.993], [-2.954, 6.826, 16.124], [1.501, 6.098, 16.279], [-4.382, 10.687, 16.418], [-4.308, 4.937, 16.56], [-0.298, 7.61, 16.531], [-4.635, 7.622, 17.797], [-2.158, 9.005, 18.128], [0.234, 5.367, 18.172], [-2.451, 3.52, 18.23], [-2.276, 6.279, 18.268], [2.595, 6.666, 18.393], [0.688, 2.746, 18.344], [-6.782, 5.84, 18.565], [-5.091, 9.877, 18.74], [-4.427, 5.208, 18.994], [-0.154, 7.727, 18.926], [-0.014, 1.163, 20.78], [-0.384, 3.754, 20.673], [-2.88, 4.782, 20.853], [-5.528, 5.85, 21.053], [1.794, 5.292, 20.753], [-0.762, 6.328, 20.659], [-3.332, 7.388, 20.62], [-5.833, 8.401, 20.691], [-2.514, 2.183, 20.643], [-1.123, 8.98, 20.674], [-3.654, 9.988, 20.794], [0.644, 2.592, 23.068], [0.263, 5.159, 23.097], [-2.292, 6.23, 23.183], [-4.783, 7.256, 23.207], [2.445, 6.74, 23.079], [-0.066, 7.8, 22.882], [-2.626, 8.834, 23.073], [-5.224, 9.882, 23.274], [-1.887, 3.625, 23.196], [-4.405, 4.66, 23.21], [-7.062, 5.704, 23.295]]}, "structure_relaxed_in_r2scan": {"lattice_angstrom": [[4.002, 5.714, 0.0], [-8.004, 5.714, 0.0], [-3.518, 2.566, 43.638]], "species": ["P", "P", "Ga", "Ga", "Pd", "Pd", "Pd", "Pd", "Pd", "Pd", "Pd", "Pd", "Pd", "Pd", "Pd", "P", "Pd", "Ga", "In", "In", "Pd", "Pd", "Ga", "Pd", "Pd", "Pd", "Pd", "Pd", "In", "P", "In", "Pd", "Pd", "P", "P", "Pd", "P", "Ga", "P", "P", "Ga", "Ga", "In", "In", "In", "P", "P", "P", "Ga", "P", "Ga", "P", "Ga", "P", "P", "In", "P", "In", "P", "In", "Ga", "P", "Ga", "P", "Ga", "P", "P", "In", "P", "In", "P", "In", "Ga", "P", "Ga", "P", "Ga", "P", "P", "In", "P", "In", "P", "In", "Ga", "P", "Ga", "P", "Ga", "P", "P", "P", "P", "In", "In", "In", "Ga", "Ga", "P", "Ga", "P", "P", "P", "P", "P", "In", "In", "In", "Pd", "Pd", "Pd", "Pd", "Ga", "Pd", "Pd", "Pd", "Pd", "Ga", "Pd", "Pd", "In", "Pd", "P", "P", "Pd", "Pd", "Pd", "Pd", "Pd", "Pd", "Pd", "Pd", "Pd", "Pd", "Pd", "Ga", "Ga", "P", "Pd", "Pd", "Pd", "Pd", "Pd", "Pd", "Pd", "Pd", "Pd", "Pd", "Pd", "Pd", "Pd", "Pd", "Pd", "Pd", "Pd", "Pd", "Pd", "Pd", "Pd", "Pd"], "cartesian_positions_angstrom": [[-5.107, 9.765, -18.915], [-1.02, 6.083, -18.59], [-5.298, 5.452, -18.517], [1.698, 7.611, -18.462], [-2.845, 4.694, -18.199], [-0.067, 0.503, -18.254], [-3.08, 9.03, -18.131], [1.099, 5.18, -17.959], [-0.549, 8.245, -17.684], [-5.879, 7.911, -17.746], [-0.621, 3.184, -17.249], [-3.728, 6.582, -16.415], [-1.059, 5.851, -16.234], [-4.793, 10.316, -16.151], [-6.064, 5.15, -16.161], [-3.206, 8.73, -15.823], [1.634, 7.0, -15.742], [0.23, 1.305, -15.891], [-2.855, 3.896, -15.554], [0.805, 4.28, -15.159], [-1.117, 8.267, -14.988], [-5.471, 7.941, -14.817], [-2.625, 6.448, -13.969], [-4.634, 5.106, -13.806], [-0.766, 2.597, -13.639], [-3.275, 9.292, -13.517], [2.529, 5.521, -13.308], [-0.155, 6.142, -13.4], [-6.906, 6.399, -13.253], [1.549, 7.464, -12.197], [-1.02, 8.414, -12.176], [-2.586, 4.227, -12.211], [1.689, 3.104, -11.983], [-0.274, 4.361, -11.918], [-4.377, 10.006, -11.644], [-5.923, 4.979, -11.23], [-6.104, 7.174, -10.26], [-3.747, 5.62, -10.241], [-1.896, 7.106, -10.071], [1.876, 6.933, -10.044], [-4.06, 11.5, -9.798], [-0.085, 5.575, -9.832], [-5.962, 8.482, -8.065], [-2.082, 2.859, -8.039], [-1.954, 8.602, -8.026], [-3.989, 4.503, -8.054], [-4.004, 10.098, -7.918], [0.003, 4.287, -7.903], [-4.002, 5.714, -6.003], [-2.001, 7.021, -6.003], [4.002, 5.714, -6.003], [-6.003, 7.021, -6.003], [0.0, 5.714, -6.003], [2.001, 7.021, -6.003], [-4.002, 4.406, -4.002], [-2.001, 8.57, -4.002], [-4.002, 10.119, -4.002], [2.001, 2.857, -4.002], [0.0, 4.406, -4.002], [-2.001, 2.857, -4.002], [-4.002, 5.714, -2.001], [-2.001, 7.021, -2.001], [4.002, 5.714, -2.001], [-6.003, 7.021, -2.001], [0.0, 5.714, -2.001], [2.001, 7.021, -2.001], [-4.002, 4.406, 0.0], [-2.001, 8.57, 0.0], [-4.002, 10.119, 0.0], [2.001, 2.857, 0.0], [0.0, 4.406, 0.0], [-2.001, 2.857, 0.0], [-4.002, 5.714, 2.001], [-2.001, 7.021, 2.001], [4.002, 5.714, 2.001], [-6.003, 7.021, 2.001], [0.0, 5.714, 2.001], [2.001, 7.021, 2.001], [-4.002, 4.406, 4.002], [-2.001, 8.57, 4.002], [-4.002, 10.119, 4.002], [2.001, 2.857, 4.002], [0.0, 4.406, 4.002], [-2.001, 2.857, 4.002], [-4.002, 5.714, 6.003], [-2.001, 7.021, 6.003], [4.002, 5.714, 6.003], [-6.003, 7.021, 6.003], [0.0, 5.714, 6.003], [2.001, 7.021, 6.003], [-3.988, 10.074, 7.953], [0.016, 4.377, 7.954], [-4.041, 4.378, 7.966], [-2.018, 2.918, 7.955], [-5.99, 8.548, 8.048], [-2.01, 8.498, 8.097], [-4.009, 11.47, 9.834], [0.008, 5.758, 9.847], [1.992, 7.044, 9.89], [-4.018, 5.631, 9.96], [-5.985, 6.982, 10.046], [-2.023, 6.972, 10.154], [-4.129, 10.607, 12.024], [0.273, 4.884, 12.077], [-4.266, 4.569, 12.16], [-2.216, 1.926, 12.34], [-5.901, 7.269, 12.608], [-1.898, 7.425, 12.79], [-1.896, 4.603, 12.768], [2.129, 4.133, 13.246], [-2.34, 10.062, 13.264], [-0.262, 0.703, 13.818], [-0.232, 3.22, 13.942], [-3.925, 6.019, 13.935], [-3.948, 3.172, 14.088], [0.381, 6.119, 14.122], [-4.325, 8.443, 14.915], [-2.11, 9.243, 15.634], [-1.594, 5.003, 15.763], [1.102, 3.857, 15.888], [-6.539, 6.868, 16.036], [-1.242, 2.259, 15.994], [-3.01, 6.792, 16.09], [1.516, 6.074, 16.281], [-4.368, 10.652, 16.393], [-4.388, 4.963, 16.562], [-0.247, 7.604, 16.54], [-4.636, 7.659, 17.763], [-2.14, 8.986, 18.14], [0.233, 5.363, 18.168], [-2.45, 3.529, 18.212], [-2.281, 6.278, 18.242], [2.606, 6.656, 18.382], [0.699, 2.752, 18.375], [-6.788, 5.821, 18.555], [-5.066, 9.886, 18.775], [-4.424, 5.242, 19.011], [-0.152, 7.763, 18.94], [-0.0, 1.184, 20.753], [-0.394, 3.769, 20.657], [-2.879, 4.796, 20.854], [-5.523, 5.876, 21.063], [1.792, 5.314, 20.751], [-0.765, 6.343, 20.632], [-3.334, 7.401, 20.608], [-5.81, 8.428, 20.721], [-2.519, 2.197, 20.637], [-1.116, 8.992, 20.684], [-3.642, 10.002, 20.824], [0.643, 2.614, 23.061], [0.263, 5.176, 23.064], [-2.277, 6.242, 23.162], [-4.773, 7.276, 23.203], [2.47, 6.751, 23.067], [-0.066, 7.809, 22.887], [-2.612, 8.848, 23.095], [-5.216, 9.897, 23.29], [-1.884, 3.632, 23.197], [-4.392, 4.684, 23.22], [-7.041, 5.722, 23.295]]}}, {"contact_face": "(111)", "contact_strains_percent": [-3.5, -4.5], "area_angstrom2": 91.5, "formula": "Ga24In28P52Pd93", "electron_barrier_eV": 1.07, "hole_barrier_eV": 0.66, "interface_energy_J_per_m2": -2.49, "rough_electron_barriers_at_the_semiconductors_upper_and_lower_faces_from_the_field_in_its_middle_eV": [1.0, 1.14], "depth_of_the_deepest_atom_whose_bonding_differs_from_the_bulks_angstrom": 4.1, "k_mesh": [4, 2, 1], "largest_force_eV_per_angstrom": 0.076, "relaxation_settled": true, "thickest_mixed_layer_angstrom": 7.9, "contact_atoms": 93, "contact_atoms_over_3.6_angstrom_from_the_semiconductors": 10, "structure_from_the_learned_potential": {"lattice_angstrom": [[-8.004, 0.0, 0.0], [-4.002, -11.427, 0.0], [0.968, 1.275, 39.383]], "species": ["P", "P", "P", "Pd", "Pd", "Pd", "Pd", "Pd", "Pd", "Pd", "Pd", "Pd", "Pd", "Pd", "Pd", "P", "In", "Pd", "Pd", "Pd", "Pd", "Pd", "Pd", "In", "Pd", "Pd", "P", "Pd", "Pd", "P", "P", "In", "Pd", "Pd", "In", "Pd", "Pd", "Pd", "Pd", "Pd", "Pd", "P", "Ga", "Pd", "Ga", "Ga", "Ga", "Pd", "In", "In", "In", "In", "P", "P", "P", "P", "Ga", "P", "Ga", "P", "Ga", "P", "Ga", "P", "P", "In", "P", "In", "P", "In", "P", "In", "Ga", "P", "Ga", "P", "Ga", "P", "Ga", "P", "P", "In", "P", "In", "P", "In", "P", "In", "Ga", "P", "Ga", "P", "Ga", "P", "Ga", "P", "P", "In", "P", "In", "P", "In", "P", "In", "Ga", "P", "Ga", "P", "Ga", "P", "Ga", "P", "P", "P", "P", "P", "In", "In", "In", "In", "Pd", "Ga", "Ga", "Pd", "Pd", "Ga", "Pd", "Ga", "Pd", "Pd", "Pd", "Pd", "P", "P", "Pd", "Pd", "P", "Pd", "Pd", "P", "Pd", "Pd", "Pd", "Pd", "Pd", "Pd", "In", "Pd", "Pd", "In", "Pd", "P", "P", "P", "Pd", "Pd", "Pd", "Pd", "Pd", "In", "Pd", "Pd", "Pd", "Pd", "Pd", "In", "P", "Pd", "Pd", "Pd", "Pd", "Pd", "Pd", "Pd", "Pd", "Pd", "Pd", "Pd", "Pd", "Pd", "Pd", "Pd", "Pd", "Pd", "Pd", "Pd", "Pd", "Pd", "Pd", "Pd", "Pd", "Pd", "Pd", "Pd", "Pd", "Pd", "Pd"], "cartesian_positions_angstrom": [[-1.908, -4.908, -16.935], [-5.978, -5.28, -16.911], [-6.11, -1.023, -16.694], [-1.612, 0.496, -16.398], [-9.707, -7.238, -16.596], [-4.384, -8.454, -16.454], [-7.55, -8.984, -16.412], [-8.203, -1.841, -16.194], [-3.915, -5.68, -16.097], [-9.984, -9.915, -15.332], [-4.027, -0.533, -15.84], [-2.556, -3.022, -15.731], [-7.905, -4.622, -15.796], [-5.392, -3.19, -15.927], [-6.196, -6.734, -15.092], [-4.24, -10.043, -14.804], [-8.577, -7.691, -14.246], [-6.421, -1.191, -14.255], [-2.012, -5.424, -14.256], [-3.436, -7.823, -13.913], [-1.539, -0.45, -13.913], [-6.231, -9.193, -13.926], [-8.619, -2.967, -13.559], [-8.288, -10.885, -13.262], [-3.836, -2.134, -13.393], [-4.825, -4.724, -13.521], [-6.388, -3.146, -12.927], [-11.103, -10.377, -12.766], [-7.552, -5.473, -12.791], [-2.622, -3.941, -12.681], [-10.338, -8.26, -11.852], [-5.483, -7.161, -12.211], [-7.903, -8.21, -11.651], [-5.964, -1.284, -11.495], [-1.591, -1.366, -11.428], [-5.427, -10.149, -11.42], [-3.071, -6.03, -11.616], [-9.047, -3.948, -10.891], [-6.225, -4.064, -10.703], [-9.572, -10.052, -10.463], [-3.639, -3.052, -10.629], [-7.213, -9.866, -10.062], [-7.766, -6.009, -10.206], [-3.845, -8.346, -10.013], [-4.247, -0.663, -9.805], [-4.503, -5.363, -9.616], [-11.64, -11.221, -9.91], [-2.052, -5.761, -9.012], [-1.909, -3.053, -8.274], [-6.075, -3.02, -8.207], [-6.07, -8.657, -8.087], [-9.878, -8.747, -8.125], [-8.038, -6.972, -7.973], [-7.995, -1.279, -8.04], [-4.006, -7.0, -7.971], [-3.98, -1.588, -7.733], [-8.004, -5.714, -6.003], [-10.005, -10.119, -6.003], [-4.002, -5.714, -6.003], [-6.003, -10.119, -6.003], [-4.002, 0.0, -6.003], [-6.003, -4.406, -6.003], [0.0, 0.0, -6.003], [-2.001, -4.406, -6.003], [-8.004, -7.021, -4.002], [-10.005, -8.57, -4.002], [-4.002, -7.021, -4.002], [-6.003, -8.57, -4.002], [-4.002, -1.308, -4.002], [-6.003, -2.857, -4.002], [-8.004, -1.308, -4.002], [-2.001, -2.857, -4.002], [-8.004, -5.714, -2.001], [-10.005, -10.119, -2.001], [-4.002, -5.714, -2.001], [-6.003, -10.119, -2.001], [-4.002, 0.0, -2.001], [-6.003, -4.406, -2.001], [0.0, 0.0, -2.001], [-2.001, -4.406, -2.001], [-8.004, -7.021, 0.0], [-10.005, -8.57, 0.0], [-4.002, -7.021, 0.0], [-6.003, -8.57, 0.0], [-4.002, -1.308, 0.0], [-6.003, -2.857, 0.0], [-8.004, -1.308, 0.0], [-2.001, -2.857, 0.0], [-8.004, -5.714, 2.001], [-10.005, -10.119, 2.001], [-4.002, -5.714, 2.001], [-6.003, -10.119, 2.001], [-4.002, 0.0, 2.001], [-6.003, -4.406, 2.001], [0.0, 0.0, 2.001], [-2.001, -4.406, 2.001], [-8.004, -7.021, 4.002], [-10.005, -8.57, 4.002], [-4.002, -7.021, 4.002], [-6.003, -8.57, 4.002], [-4.002, -1.308, 4.002], [-6.003, -2.857, 4.002], [-8.004, -1.308, 4.002], [-2.001, -2.857, 4.002], [-8.004, -5.714, 6.003], [-10.005, -10.119, 6.003], [-4.002, -5.714, 6.003], [-6.003, -10.119, 6.003], [-4.002, 0.0, 6.003], [-6.003, -4.406, 6.003], [0.0, 0.0, 6.003], [-2.001, -4.406, 6.003], [-7.916, -7.0, 7.93], [-4.212, -1.365, 7.914], [-8.026, -1.363, 7.977], [-3.711, -6.896, 8.081], [-5.896, -8.587, 8.085], [-9.712, -8.809, 8.163], [-2.163, -2.932, 8.226], [-6.261, -3.615, 8.382], [-9.699, -5.552, 8.946], [-4.684, -11.147, 9.467], [-3.884, 0.18, 9.648], [-6.986, -5.897, 9.8], [-3.808, -8.69, 9.809], [-4.312, -5.618, 10.024], [-6.053, -1.293, 9.655], [-8.478, -4.201, 10.783], [-6.341, -9.725, 10.692], [-2.897, -3.771, 10.836], [-9.19, -9.324, 10.809], [-5.844, -3.706, 11.169], [-7.586, -7.742, 11.194], [-4.217, -1.917, 11.206], [-1.865, -1.162, 11.37], [-5.317, -7.218, 11.615], [-7.597, -1.9, 11.615], [-11.466, -10.911, 11.56], [-10.18, -6.606, 11.577], [-3.093, -8.65, 12.114], [-4.176, 0.123, 12.461], [-7.645, -5.85, 12.673], [-9.072, -3.406, 13.149], [-4.177, -5.333, 13.24], [-7.352, -8.624, 13.378], [-3.922, -2.5, 13.392], [-5.72, -10.853, 13.579], [-7.474, -1.103, 13.825], [-10.104, -9.856, 13.914], [-6.346, -3.666, 14.042], [-4.491, -8.347, 13.897], [-1.843, -5.555, 13.766], [-5.177, -0.716, 14.375], [-6.05, -6.645, 14.286], [-8.082, -5.718, 15.42], [-7.716, -10.851, 15.637], [-2.698, -4.046, 15.373], [-2.829, -6.76, 15.52], [-1.169, -0.341, 16.066], [-8.88, -8.46, 15.933], [-4.816, -2.391, 16.061], [-8.047, -2.829, 15.961], [-5.263, -5.29, 15.954], [-6.261, -8.097, 16.054], [-6.423, -0.168, 16.197], [-3.872, -9.354, 16.22], [-2.35, -2.209, 16.677], [-5.045, -4.075, 18.382], [-7.648, -4.13, 18.223], [-6.378, -6.363, 18.261], [-2.381, -4.108, 18.092], [-9.046, -6.384, 17.945], [-7.707, -8.696, 18.355], [-3.732, -6.375, 18.13], [-10.353, -8.665, 18.283], [-9.024, -10.932, 18.416], [-5.063, -8.635, 18.482], [-3.741, -10.959, 18.48], [-6.389, -1.824, 18.385], [-6.375, -10.934, 18.434], [-1.015, -1.842, 18.589], [-3.702, -1.771, 18.512], [-6.448, -4.868, 20.975], [-9.07, -4.767, 20.367], [-7.719, -7.111, 20.484], [-3.724, -4.824, 20.651], [-2.31, -7.052, 20.454], [-9.004, -9.24, 21.432], [-5.029, -7.087, 20.725], [-3.584, -9.302, 20.665], [-6.327, -0.158, 20.689], [-6.358, -9.363, 20.817], [-1.017, -0.168, 21.015], [-7.693, -2.466, 20.919], [-3.671, -0.198, 20.906], [-2.402, -2.498, 21.002], [-5.075, -2.485, 20.767]]}, "structure_relaxed_in_r2scan": {"lattice_angstrom": [[-8.004, 0.0, 0.0], [-4.002, -11.427, 0.0], [1.027, 1.393, 39.456]], "species": ["P", "P", "P", "Pd", "Pd", "Pd", "Pd", "Pd", "Pd", "Pd", "Pd", "Pd", "Pd", "Pd", "Pd", "P", "In", "Pd", "Pd", "Pd", "Pd", "Pd", "Pd", "In", "Pd", "Pd", "P", "Pd", "Pd", "P", "P", "In", "Pd", "Pd", "In", "Pd", "Pd", "Pd", "Pd", "Pd", "Pd", "P", "Ga", "Pd", "Ga", "Ga", "Ga", "Pd", "In", "In", "In", "In", "P", "P", "P", "P", "Ga", "P", "Ga", "P", "Ga", "P", "Ga", "P", "P", "In", "P", "In", "P", "In", "P", "In", "Ga", "P", "Ga", "P", "Ga", "P", "Ga", "P", "P", "In", "P", "In", "P", "In", "P", "In", "Ga", "P", "Ga", "P", "Ga", "P", "Ga", "P", "P", "In", "P", "In", "P", "In", "P", "In", "Ga", "P", "Ga", "P", "Ga", "P", "Ga", "P", "P", "P", "P", "P", "In", "In", "In", "In", "Pd", "Ga", "Ga", "Pd", "Pd", "Ga", "Pd", "Ga", "Pd", "Pd", "Pd", "Pd", "P", "P", "Pd", "Pd", "P", "Pd", "Pd", "P", "Pd", "Pd", "Pd", "Pd", "Pd", "Pd", "In", "Pd", "Pd", "In", "Pd", "P", "P", "P", "Pd", "Pd", "Pd", "Pd", "Pd", "In", "Pd", "Pd", "Pd", "Pd", "Pd", "In", "P", "Pd", "Pd", "Pd", "Pd", "Pd", "Pd", "Pd", "Pd", "Pd", "Pd", "Pd", "Pd", "Pd", "Pd", "Pd", "Pd", "Pd", "Pd", "Pd", "Pd", "Pd", "Pd", "Pd", "Pd", "Pd", "Pd", "Pd", "Pd", "Pd", "Pd"], "cartesian_positions_angstrom": [[-1.82, -5.07, -16.942], [-5.923, -5.234, -16.853], [-6.101, -1.037, -16.725], [-1.63, 0.522, -16.423], [-9.837, -7.41, -16.682], [-4.484, -8.435, -16.559], [-7.519, -8.944, -16.529], [-8.203, -1.781, -16.228], [-3.89, -5.733, -16.066], [-9.997, -9.971, -15.412], [-4.006, -0.526, -15.9], [-2.509, -3.084, -15.861], [-7.857, -4.499, -15.776], [-5.283, -3.16, -16.032], [-6.227, -6.685, -15.045], [-4.232, -9.981, -14.87], [-8.587, -7.743, -14.335], [-6.373, -1.306, -14.277], [-1.982, -5.445, -14.294], [-3.439, -7.857, -13.97], [-1.398, -0.4, -13.935], [-6.216, -9.175, -13.939], [-8.694, -2.952, -13.608], [-8.282, -10.884, -13.317], [-3.669, -2.087, -13.541], [-4.838, -4.626, -13.542], [-6.539, -3.189, -12.853], [-11.072, -10.422, -12.817], [-7.575, -5.48, -12.794], [-2.641, -3.956, -12.731], [-10.356, -8.311, -11.912], [-5.477, -7.108, -12.235], [-7.906, -8.211, -11.69], [-5.853, -1.304, -11.558], [-1.714, -1.33, -11.465], [-5.379, -10.159, -11.396], [-2.999, -6.051, -11.691], [-9.032, -3.91, -10.937], [-6.208, -4.117, -10.696], [-9.559, -10.054, -10.471], [-3.64, -3.134, -10.7], [-7.181, -9.837, -10.046], [-7.784, -6.033, -10.232], [-3.819, -8.212, -10.098], [-4.205, -0.679, -9.815], [-4.497, -5.479, -9.666], [-11.552, -11.423, -10.024], [-2.046, -5.713, -9.042], [-1.898, -3.052, -8.302], [-6.034, -3.034, -8.218], [-6.134, -8.601, -8.046], [-9.935, -8.773, -8.141], [-8.11, -6.954, -7.979], [-7.974, -1.305, -8.04], [-4.016, -7.041, -7.934], [-3.954, -1.57, -7.73], [-8.004, -5.714, -6.003], [-10.005, -10.119, -6.003], [-4.002, -5.714, -6.003], [-6.003, -10.119, -6.003], [-4.002, 0.0, -6.003], [-6.003, -4.406, -6.003], [0.0, 0.0, -6.003], [-2.001, -4.406, -6.003], [-8.004, -7.021, -4.002], [-10.005, -8.57, -4.002], [-4.002, -7.021, -4.002], [-6.003, -8.57, -4.002], [-4.002, -1.308, -4.002], [-6.003, -2.857, -4.002], [-8.004, -1.308, -4.002], [-2.001, -2.857, -4.002], [-8.004, -5.714, -2.001], [-10.005, -10.119, -2.001], [-4.002, -5.714, -2.001], [-6.003, -10.119, -2.001], [-4.002, 0.0, -2.001], [-6.003, -4.406, -2.001], [0.0, 0.0, -2.001], [-2.001, -4.406, -2.001], [-8.004, -7.021, 0.0], [-10.005, -8.57, 0.0], [-4.002, -7.021, 0.0], [-6.003, -8.57, 0.0], [-4.002, -1.308, 0.0], [-6.003, -2.857, 0.0], [-8.004, -1.308, 0.0], [-2.001, -2.857, 0.0], [-8.004, -5.714, 2.001], [-10.005, -10.119, 2.001], [-4.002, -5.714, 2.001], [-6.003, -10.119, 2.001], [-4.002, 0.0, 2.001], [-6.003, -4.406, 2.001], [0.0, 0.0, 2.001], [-2.001, -4.406, 2.001], [-8.004, -7.021, 4.002], [-10.005, -8.57, 4.002], [-4.002, -7.021, 4.002], [-6.003, -8.57, 4.002], [-4.002, -1.308, 4.002], [-6.003, -2.857, 4.002], [-8.004, -1.308, 4.002], [-2.001, -2.857, 4.002], [-8.004, -5.714, 6.003], [-10.005, -10.119, 6.003], [-4.002, -5.714, 6.003], [-6.003, -10.119, 6.003], [-4.002, 0.0, 6.003], [-6.003, -4.406, 6.003], [0.0, 0.0, 6.003], [-2.001, -4.406, 6.003], [-7.933, -6.994, 7.903], [-4.194, -1.359, 7.943], [-8.015, -1.359, 7.982], [-3.723, -6.91, 8.073], [-5.923, -8.573, 8.086], [-9.715, -8.799, 8.176], [-2.146, -2.952, 8.268], [-6.209, -3.616, 8.376], [-9.721, -5.54, 9.026], [-4.728, -11.165, 9.466], [-3.891, 0.164, 9.711], [-6.958, -5.889, 9.76], [-3.803, -8.715, 9.818], [-4.284, -5.563, 9.98], [-6.05, -1.326, 9.683], [-8.47, -4.227, 10.792], [-6.342, -9.696, 10.664], [-2.875, -3.771, 10.926], [-9.165, -9.257, 10.856], [-5.869, -3.716, 11.205], [-7.521, -7.712, 11.175], [-4.219, -1.931, 11.245], [-1.849, -1.165, 11.381], [-5.266, -7.17, 11.582], [-7.593, -1.906, 11.646], [-11.42, -10.941, 11.512], [-10.256, -6.633, 11.657], [-3.135, -8.701, 12.12], [-4.261, 0.113, 12.458], [-7.632, -5.84, 12.671], [-9.009, -3.356, 13.19], [-4.234, -5.263, 13.254], [-7.418, -8.621, 13.373], [-3.867, -2.437, 13.451], [-5.803, -10.883, 13.608], [-7.452, -1.034, 13.824], [-10.136, -9.833, 13.962], [-6.328, -3.578, 14.072], [-4.594, -8.406, 13.846], [-1.848, -5.481, 13.759], [-5.148, -0.658, 14.452], [-6.047, -6.587, 14.331], [-8.118, -5.654, 15.404], [-7.753, -10.726, 15.685], [-2.683, -4.059, 15.4], [-2.948, -6.776, 15.388], [-1.257, -0.354, 16.11], [-8.917, -8.337, 15.914], [-4.735, -2.35, 16.118], [-8.066, -2.767, 15.982], [-5.271, -5.207, 15.975], [-6.267, -8.065, 16.049], [-6.473, -0.237, 16.239], [-3.878, -9.39, 16.196], [-2.345, -2.254, 16.77], [-5.064, -4.149, 18.475], [-7.654, -4.187, 18.137], [-6.373, -6.404, 18.226], [-2.403, -4.17, 18.131], [-9.045, -6.429, 17.936], [-7.702, -8.764, 18.3], [-3.733, -6.426, 18.064], [-10.343, -8.727, 18.29], [-9.009, -11.002, 18.42], [-5.056, -8.696, 18.466], [-3.741, -11.015, 18.518], [-6.385, -1.88, 18.419], [-6.374, -10.989, 18.527], [-1.016, -1.903, 18.664], [-3.683, -1.842, 18.609], [-6.491, -4.966, 21.54], [-8.998, -4.722, 20.367], [-7.708, -7.087, 20.424], [-3.728, -4.803, 20.763], [-2.315, -7.017, 20.407], [-9.004, -9.208, 21.421], [-5.028, -7.034, 20.608], [-3.598, -9.281, 20.67], [-6.3, -0.136, 20.717], [-6.358, -9.33, 20.831], [-1.008, -0.142, 21.106], [-7.664, -2.452, 20.958], [-3.664, -0.194, 20.946], [-2.369, -2.502, 21.105], [-5.086, -2.519, 20.781]]}}, {"contact_face": "(111)", "contact_strains_percent": [0.6, -6.2], "area_angstrom2": 68.6, "formula": "Ga19In22P39Pd65", "electron_barrier_eV": 0.97, "hole_barrier_eV": 0.76, "interface_energy_J_per_m2": -2.37, "depth_of_the_deepest_atom_whose_bonding_differs_from_the_bulks_angstrom": 4.1, "k_mesh": [4, 4, 1], "largest_force_eV_per_angstrom": 0.114, "relaxation_settled": true, "thickest_mixed_layer_angstrom": 6.9, "contact_atoms": 65, "contact_atoms_over_3.6_angstrom_from_the_semiconductors": 3, "structure_from_the_learned_potential": {"lattice_angstrom": [[4.002, 5.714, 0.0], [-8.004, 5.714, 0.0], [-3.367, 0.703, 39.135]], "species": ["P", "P", "Pd", "Pd", "Pd", "Pd", "In", "Pd", "Pd", "Pd", "Pd", "Pd", "In", "In", "In", "Pd", "Pd", "Pd", "Pd", "Pd", "P", "P", "P", "Pd", "Pd", "Pd", "Pd", "Pd", "Pd", "Pd", "P", "Ga", "Pd", "Ga", "Ga", "In", "In", "In", "P", "P", "P", "Ga", "P", "Ga", "P", "Ga", "P", "P", "In", "P", "In", "P", "In", "Ga", "P", "Ga", "P", "Ga", "P", "P", "In", "P", "In", "P", "In", "Ga", "P", "Ga", "P", "Ga", "P", "P", "In", "P", "In", "P", "In", "Ga", "P", "Ga", "P", "Ga", "P", "P", "P", "In", "P", "In", "In", "Ga", "Ga", "Pd", "Ga", "P", "Pd", "Pd", "Pd", "Pd", "P", "Pd", "Pd", "P", "Pd", "Pd", "P", "Pd", "In", "Pd", "Pd", "Pd", "P", "Pd", "Pd", "Pd", "Pd", "Pd", "Pd", "Pd", "In", "Pd", "In", "Ga", "P", "Pd", "Pd", "Pd", "Pd", "Pd", "Pd", "Pd", "Pd", "Pd", "Pd", "Pd", "Pd", "Pd", "Pd", "Pd", "Pd", "Pd", "Pd", "Pd", "Pd", "Pd", "Pd"], "cartesian_positions_angstrom": [[-2.443, 2.028, -16.769], [-4.108, 10.504, -16.486], [-5.437, 8.413, -16.009], [-1.178, 4.085, -16.275], [-5.939, 5.647, -15.979], [-2.626, 8.733, -16.094], [-3.242, 6.142, -16.023], [1.625, 5.262, -16.475], [-3.941, 3.626, -16.101], [-0.441, 1.471, -15.687], [-0.593, 6.701, -16.054], [-4.161, 10.575, -14.065], [-6.334, 7.035, -13.804], [1.308, 6.32, -13.936], [-1.119, 8.198, -13.881], [-3.802, 7.846, -13.765], [0.552, 3.79, -14.185], [-2.306, 3.369, -13.813], [-4.448, 5.135, -13.526], [-0.64, 1.652, -12.517], [-3.64, 9.306, -11.98], [-3.04, 4.341, -11.852], [0.772, 3.339, -11.948], [-6.766, 5.669, -11.426], [2.318, 5.008, -11.615], [-2.905, 6.684, -11.449], [-1.283, 9.114, -11.326], [-0.733, 5.046, -11.737], [-5.335, 8.012, -10.938], [1.197, 7.937, -10.784], [-1.08, 7.144, -10.114], [-4.704, 5.712, -9.958], [-0.049, 2.554, -9.903], [0.732, 5.649, -9.665], [3.589, 5.881, -9.592], [-5.9, 8.327, -8.177], [-2.067, 2.831, -8.135], [-1.906, 8.552, -8.047], [-3.991, 4.509, -8.003], [0.129, 4.288, -7.902], [-4.003, 10.025, -7.904], [-4.002, 5.714, -6.003], [-2.001, 7.021, -6.003], [4.002, 5.714, -6.003], [-6.003, 7.021, -6.003], [0.0, 5.714, -6.003], [2.001, 7.021, -6.003], [-4.002, 4.406, -4.002], [-2.001, 8.57, -4.002], [-4.002, 10.119, -4.002], [2.001, 2.857, -4.002], [0.0, 4.406, -4.002], [-2.001, 2.857, -4.002], [-4.002, 5.714, -2.001], [-2.001, 7.021, -2.001], [4.002, 5.714, -2.001], [-6.003, 7.021, -2.001], [0.0, 5.714, -2.001], [2.001, 7.021, -2.001], [-4.002, 4.406, 0.0], [-2.001, 8.57, 0.0], [-4.002, 10.119, 0.0], [2.001, 2.857, 0.0], [0.0, 4.406, 0.0], [-2.001, 2.857, 0.0], [-4.002, 5.714, 2.001], [-2.001, 7.021, 2.001], [4.002, 5.714, 2.001], [-6.003, 7.021, 2.001], [0.0, 5.714, 2.001], [2.001, 7.021, 2.001], [-4.002, 4.406, 4.002], [-2.001, 8.57, 4.002], [-4.002, 10.119, 4.002], [2.001, 2.857, 4.002], [0.0, 4.406, 4.002], [-2.001, 2.857, 4.002], [-4.002, 5.714, 6.003], [-2.001, 7.021, 6.003], [4.002, 5.714, 6.003], [-6.003, 7.021, 6.003], [0.0, 5.714, 6.003], [2.001, 7.021, 6.003], [-4.108, 9.964, 7.831], [-4.029, 4.42, 7.927], [-1.995, 2.945, 7.929], [0.166, 4.424, 8.052], [-2.023, 8.542, 8.012], [-5.947, 8.188, 8.392], [3.922, 5.884, 9.443], [0.451, 5.81, 9.981], [-0.233, 2.627, 9.892], [-4.203, 5.392, 10.073], [-1.446, 7.501, 10.269], [-3.188, 2.68, 10.406], [-3.665, 7.78, 10.961], [-6.195, 6.625, 10.888], [2.525, 6.273, 11.464], [-3.753, 10.232, 11.507], [-2.083, 5.481, 11.506], [-1.53, 9.513, 11.616], [-1.432, 3.145, 11.825], [0.446, 4.46, 12.11], [-5.121, 9.078, 12.968], [-0.331, 6.452, 13.299], [-3.313, 2.833, 13.243], [-4.226, 5.546, 13.319], [-6.956, 5.46, 13.503], [-0.598, 2.06, 13.664], [-2.501, 7.62, 13.621], [-6.401, 7.723, 14.275], [-1.492, 4.794, 14.34], [1.637, 5.627, 14.352], [-4.751, 9.028, 15.706], [-0.465, 7.249, 15.499], [0.542, 3.326, 15.884], [-5.388, 6.391, 15.809], [-3.675, 4.23, 15.84], [-2.223, 9.524, 15.674], [3.911, 6.097, 15.987], [-1.914, 2.355, 16.08], [-2.844, 6.593, 16.065], [1.954, 5.07, 16.629], [-1.765, 7.938, 17.906], [-2.466, 5.195, 18.116], [-3.253, 2.612, 18.366], [-3.565, 10.004, 18.145], [-4.283, 7.359, 18.144], [-5.035, 4.794, 18.193], [2.567, 6.337, 18.502], [1.925, 3.665, 18.41], [-6.842, 6.873, 18.345], [0.056, 5.734, 17.664], [-0.669, 3.195, 18.427], [-3.096, 8.502, 20.442], [-3.753, 5.934, 20.512], [-0.538, 9.03, 20.566], [3.121, 4.851, 20.74], [-5.602, 7.942, 20.704], [-6.337, 5.392, 20.61], [1.252, 6.983, 20.912], [0.535, 4.36, 20.644], [-0.175, 1.765, 20.812], [-1.16, 6.439, 20.066], [-2.037, 3.874, 20.715]]}, "structure_relaxed_in_r2scan": {"lattice_angstrom": [[4.002, 5.714, 0.0], [-8.004, 5.714, 0.0], [-3.377, 0.7, 39.134]], "species": ["P", "P", "Pd", "Pd", "Pd", "Pd", "In", "Pd", "Pd", "Pd", "Pd", "Pd", "In", "In", "In", "Pd", "Pd", "Pd", "Pd", "Pd", "P", "P", "P", "Pd", "Pd", "Pd", "Pd", "Pd", "Pd", "Pd", "P", "Ga", "Pd", "Ga", "Ga", "In", "In", "In", "P", "P", "P", "Ga", "P", "Ga", "P", "Ga", "P", "P", "In", "P", "In", "P", "In", "Ga", "P", "Ga", "P", "Ga", "P", "P", "In", "P", "In", "P", "In", "Ga", "P", "Ga", "P", "Ga", "P", "P", "In", "P", "In", "P", "In", "Ga", "P", "Ga", "P", "Ga", "P", "P", "P", "In", "P", "In", "In", "Ga", "Ga", "Pd", "Ga", "P", "Pd", "Pd", "Pd", "Pd", "P", "Pd", "Pd", "P", "Pd", "Pd", "P", "Pd", "In", "Pd", "Pd", "Pd", "P", "Pd", "Pd", "Pd", "Pd", "Pd", "Pd", "Pd", "In", "Pd", "In", "Ga", "P", "Pd", "Pd", "Pd", "Pd", "Pd", "Pd", "Pd", "Pd", "Pd", "Pd", "Pd", "Pd", "Pd", "Pd", "Pd", "Pd", "Pd", "Pd", "Pd", "Pd", "Pd", "Pd"], "cartesian_positions_angstrom": [[-2.446, 2.028, -16.828], [-4.121, 10.528, -16.492], [-5.471, 8.424, -16.031], [-1.207, 4.092, -16.289], [-5.926, 5.65, -15.964], [-2.66, 8.736, -16.118], [-3.242, 6.132, -16.039], [1.614, 5.26, -16.525], [-3.954, 3.61, -16.131], [-0.496, 1.496, -15.649], [-0.605, 6.703, -16.079], [-4.11, 10.577, -14.097], [-6.362, 7.07, -13.807], [1.316, 6.312, -13.955], [-1.125, 8.189, -13.906], [-3.809, 7.839, -13.774], [0.492, 3.808, -14.194], [-2.364, 3.386, -13.777], [-4.466, 5.157, -13.564], [-0.671, 1.665, -12.489], [-3.604, 9.276, -11.985], [-3.088, 4.395, -11.831], [0.797, 3.326, -11.959], [-6.784, 5.668, -11.412], [2.361, 4.969, -11.688], [-2.828, 6.717, -11.445], [-1.273, 9.124, -11.363], [-0.774, 4.96, -11.729], [-5.333, 7.968, -10.954], [1.206, 8.024, -10.739], [-1.024, 7.193, -10.072], [-4.671, 5.685, -10.0], [-0.056, 2.558, -9.896], [0.755, 5.629, -9.728], [3.494, 5.864, -9.63], [-5.859, 8.319, -8.196], [-2.08, 2.849, -8.121], [-1.902, 8.552, -8.032], [-4.007, 4.519, -7.986], [0.156, 4.28, -7.94], [-3.988, 10.046, -7.915], [-4.002, 5.714, -6.003], [-2.001, 7.021, -6.003], [4.002, 5.714, -6.003], [-6.003, 7.021, -6.003], [0.0, 5.714, -6.003], [2.001, 7.021, -6.003], [-4.002, 4.406, -4.002], [-2.001, 8.57, -4.002], [-4.002, 10.119, -4.002], [2.001, 2.857, -4.002], [0.0, 4.406, -4.002], [-2.001, 2.857, -4.002], [-4.002, 5.714, -2.001], [-2.001, 7.021, -2.001], [4.002, 5.714, -2.001], [-6.003, 7.021, -2.001], [0.0, 5.714, -2.001], [2.001, 7.021, -2.001], [-4.002, 4.406, 0.0], [-2.001, 8.57, 0.0], [-4.002, 10.119, 0.0], [2.001, 2.857, 0.0], [0.0, 4.406, 0.0], [-2.001, 2.857, 0.0], [-4.002, 5.714, 2.001], [-2.001, 7.021, 2.001], [4.002, 5.714, 2.001], [-6.003, 7.021, 2.001], [0.0, 5.714, 2.001], [2.001, 7.021, 2.001], [-4.002, 4.406, 4.002], [-2.001, 8.57, 4.002], [-4.002, 10.119, 4.002], [2.001, 2.857, 4.002], [0.0, 4.406, 4.002], [-2.001, 2.857, 4.002], [-4.002, 5.714, 6.003], [-2.001, 7.021, 6.003], [4.002, 5.714, 6.003], [-6.003, 7.021, 6.003], [0.0, 5.714, 6.003], [2.001, 7.021, 6.003], [-4.097, 9.966, 7.839], [-4.031, 4.42, 7.942], [-1.969, 2.947, 7.946], [0.164, 4.441, 8.045], [-2.018, 8.527, 8.02], [-5.932, 8.185, 8.405], [3.966, 5.851, 9.476], [0.474, 5.767, 9.988], [-0.19, 2.584, 9.913], [-4.189, 5.403, 10.081], [-1.446, 7.463, 10.281], [-3.187, 2.628, 10.408], [-3.648, 7.789, 10.941], [-6.159, 6.644, 10.912], [2.509, 6.257, 11.467], [-3.723, 10.228, 11.504], [-2.116, 5.434, 11.555], [-1.515, 9.516, 11.592], [-1.427, 3.123, 11.793], [0.429, 4.457, 12.139], [-5.12, 9.087, 12.957], [-0.307, 6.474, 13.314], [-3.292, 2.845, 13.216], [-4.223, 5.527, 13.345], [-6.929, 5.481, 13.498], [-0.616, 2.052, 13.658], [-2.514, 7.639, 13.615], [-6.408, 7.726, 14.234], [-1.502, 4.857, 14.383], [1.629, 5.652, 14.373], [-4.755, 9.027, 15.714], [-0.468, 7.311, 15.481], [0.553, 3.337, 15.851], [-5.433, 6.421, 15.84], [-3.706, 4.249, 15.858], [-2.239, 9.539, 15.671], [3.898, 6.099, 15.992], [-1.913, 2.402, 16.072], [-2.861, 6.595, 16.048], [1.971, 5.057, 16.653], [-1.78, 7.931, 17.863], [-2.473, 5.189, 18.099], [-3.269, 2.6, 18.35], [-3.586, 10.011, 18.138], [-4.3, 7.348, 18.148], [-5.058, 4.785, 18.189], [2.542, 6.33, 18.52], [1.904, 3.658, 18.417], [-6.858, 6.874, 18.365], [0.044, 5.728, 17.567], [-0.686, 3.203, 18.417], [-3.101, 8.51, 20.397], [-3.748, 5.938, 20.505], [-0.54, 9.035, 20.546], [3.116, 4.866, 20.736], [-5.607, 7.944, 20.702], [-6.343, 5.399, 20.61], [1.239, 6.999, 20.966], [0.532, 4.385, 20.647], [-0.188, 1.786, 20.822], [-1.146, 6.44, 20.001], [-2.04, 3.888, 20.678]]}}, {"contact_face": "(110)", "contact_strains_percent": [3.4, 2.4], "area_angstrom2": 68.6, "formula": "Ga22In21P42Pd62", "electron_barrier_eV": 0.88, "hole_barrier_eV": 0.86, "interface_energy_J_per_m2": -2.07, "depth_of_the_deepest_atom_whose_bonding_differs_from_the_bulks_angstrom": 4.1, "k_mesh": [4, 4, 1], "largest_force_eV_per_angstrom": 0.079, "relaxation_settled": true, "thickest_mixed_layer_angstrom": 7.3, "contact_atoms": 62, "contact_atoms_over_3.6_angstrom_from_the_semiconductors": 8, "structure_from_the_learned_potential": {"lattice_angstrom": [[4.002, 5.714, 0.0], [-8.004, 5.714, 0.0], [1.745, 1.194, 40.049]], "species": ["P", "Ga", "Pd", "Pd", "Pd", "Pd", "P", "Pd", "Ga", "Pd", "Pd", "Pd", "Ga", "P", "Pd", "Pd", "Pd", "P", "Pd", "Pd", "Pd", "Pd", "Pd", "P", "In", "In", "Pd", "Pd", "P", "In", "P", "Pd", "P", "P", "Ga", "P", "Ga", "Ga", "In", "In", "In", "P", "P", "P", "Ga", "P", "Ga", "P", "Ga", "P", "P", "In", "P", "In", "P", "In", "Ga", "P", "Ga", "P", "Ga", "P", "P", "In", "P", "In", "P", "In", "Ga", "P", "Ga", "P", "Ga", "P", "P", "In", "P", "In", "P", "In", "Ga", "P", "Ga", "P", "Ga", "P", "P", "P", "P", "In", "In", "In", "Pd", "In", "Ga", "P", "Ga", "P", "Pd", "Pd", "Pd", "Pd", "Pd", "Pd", "In", "P", "Pd", "Pd", "Pd", "Pd", "Ga", "Pd", "Pd", "Ga", "In", "Pd", "P", "Pd", "Pd", "Pd", "Pd", "Pd", "P", "Pd", "Pd", "Pd", "Pd", "Pd", "Pd", "Pd", "Pd", "Pd", "Pd", "Pd", "Pd", "Pd", "Pd", "Pd", "Pd", "Pd", "Pd", "Pd", "Pd", "Pd", "Pd", "Pd", "Pd"], "cartesian_positions_angstrom": [[1.219, 5.792, -18.482], [-1.717, 4.505, -18.02], [-5.803, 7.519, -17.725], [-0.604, 0.7, -17.657], [-4.291, 3.803, -17.605], [-2.752, 7.982, -17.17], [-4.174, 6.106, -16.874], [0.182, 6.98, -16.595], [-4.56, 9.652, -16.666], [0.851, 4.32, -16.68], [-1.603, 2.915, -16.094], [-6.374, 5.144, -16.163], [0.63, 1.83, -15.782], [-1.235, 8.802, -15.532], [-3.558, 4.721, -15.066], [-4.75, 7.531, -15.09], [2.765, 5.694, -14.951], [0.367, 5.675, -14.71], [-1.855, 6.742, -14.495], [0.532, 7.919, -13.984], [1.004, 3.55, -13.976], [-2.882, 9.295, -13.776], [-6.809, 6.326, -13.564], [-2.436, 5.064, -12.99], [-0.97, 2.078, -13.13], [-5.077, 8.059, -12.408], [1.452, 5.743, -12.343], [-4.612, 5.136, -12.328], [-4.183, 10.603, -12.247], [-1.294, 8.187, -11.971], [-0.555, 4.407, -11.903], [-2.728, 3.25, -11.376], [1.892, 7.011, -10.147], [-5.881, 7.098, -10.1], [-3.947, 11.548, -10.047], [-2.032, 6.97, -9.905], [-3.99, 5.62, -9.965], [-0.06, 5.669, -9.806], [-2.031, 2.812, -8.063], [-5.918, 8.567, -8.03], [-2.02, 8.604, -7.986], [-3.98, 10.202, -8.048], [-3.998, 4.383, -7.964], [0.011, 4.3, -7.926], [-4.002, 5.714, -6.003], [-2.001, 7.021, -6.003], [4.002, 5.714, -6.003], [-6.003, 7.021, -6.003], [0.0, 5.714, -6.003], [2.001, 7.021, -6.003], [-4.002, 4.406, -4.002], [-2.001, 8.57, -4.002], [-4.002, 10.119, -4.002], [2.001, 2.857, -4.002], [0.0, 4.406, -4.002], [-2.001, 2.857, -4.002], [-4.002, 5.714, -2.001], [-2.001, 7.021, -2.001], [4.002, 5.714, -2.001], [-6.003, 7.021, -2.001], [0.0, 5.714, -2.001], [2.001, 7.021, -2.001], [-4.002, 4.406, 0.0], [-2.001, 8.57, 0.0], [-4.002, 10.119, 0.0], [2.001, 2.857, 0.0], [0.0, 4.406, 0.0], [-2.001, 2.857, 0.0], [-4.002, 5.714, 2.001], [-2.001, 7.021, 2.001], [4.002, 5.714, 2.001], [-6.003, 7.021, 2.001], [0.0, 5.714, 2.001], [2.001, 7.021, 2.001], [-4.002, 4.406, 4.002], [-2.001, 8.57, 4.002], [-4.002, 10.119, 4.002], [2.001, 2.857, 4.002], [0.0, 4.406, 4.002], [-2.001, 2.857, 4.002], [-4.002, 5.714, 6.003], [-2.001, 7.021, 6.003], [4.002, 5.714, 6.003], [-6.003, 7.021, 6.003], [0.0, 5.714, 6.003], [2.001, 7.021, 6.003], [-4.016, 10.097, 7.852], [-3.914, 4.356, 7.935], [-0.08, 4.32, 8.066], [-6.013, 8.538, 7.993], [-1.993, 8.643, 8.06], [-2.017, 2.583, 8.283], [-1.614, 6.117, 8.826], [3.518, 5.768, 9.862], [-4.029, 5.591, 9.934], [-5.755, 7.258, 10.183], [0.673, 4.931, 10.315], [-0.722, 7.233, 10.755], [-2.927, 7.917, 10.618], [1.611, 7.312, 10.812], [-5.346, 9.227, 11.328], [-1.971, 5.343, 11.458], [-4.231, 3.65, 11.61], [0.461, 1.662, 11.754], [-2.897, 10.24, 12.118], [-1.564, 3.178, 12.324], [-4.876, 6.344, 12.369], [0.378, 4.307, 12.7], [2.727, 5.636, 13.06], [-0.126, 6.998, 13.179], [-2.69, 6.979, 13.306], [-4.195, 8.777, 13.993], [-2.176, 4.671, 14.146], [-6.321, 7.443, 14.132], [-0.937, 9.652, 14.272], [-0.726, 2.257, 14.38], [1.422, 6.243, 14.827], [-3.193, 10.996, 15.161], [1.496, 4.016, 15.328], [-4.458, 6.318, 15.382], [-1.883, 7.406, 15.525], [0.834, 8.274, 15.689], [-0.904, 3.876, 16.036], [1.351, 1.764, 16.774], [-2.69, 4.953, 16.971], [2.77, 6.418, 16.681], [-4.045, 8.709, 16.789], [-1.328, 9.697, 16.958], [-0.019, 5.858, 16.789], [-3.35, 10.931, 18.201], [0.536, 8.187, 18.359], [1.9, 4.185, 18.162], [-4.701, 6.291, 18.284], [-2.084, 7.312, 18.262], [-0.739, 3.2, 18.142], [-4.095, 8.63, 19.572], [-0.144, 5.697, 19.496], [1.259, 1.899, 19.589], [-1.386, 9.619, 19.775], [-2.787, 4.831, 19.679], [2.517, 6.56, 19.413], [-4.749, 6.24, 21.049], [-0.751, 3.431, 20.935], [-3.474, 11.015, 20.967], [-1.98, 7.232, 20.964], [0.713, 7.952, 21.04], [1.872, 4.303, 20.959]]}, "structure_relaxed_in_r2scan": {"lattice_angstrom": [[4.002, 5.714, 0.0], [-8.004, 5.714, 0.0], [1.801, 1.151, 40.069]], "species": ["P", "Ga", "Pd", "Pd", "Pd", "Pd", "P", "Pd", "Ga", "Pd", "Pd", "Pd", "Ga", "P", "Pd", "Pd", "Pd", "P", "Pd", "Pd", "Pd", "Pd", "Pd", "P", "In", "In", "Pd", "Pd", "P", "In", "P", "Pd", "P", "P", "Ga", "P", "Ga", "Ga", "In", "In", "In", "P", "P", "P", "Ga", "P", "Ga", "P", "Ga", "P", "P", "In", "P", "In", "P", "In", "Ga", "P", "Ga", "P", "Ga", "P", "P", "In", "P", "In", "P", "In", "Ga", "P", "Ga", "P", "Ga", "P", "P", "In", "P", "In", "P", "In", "Ga", "P", "Ga", "P", "Ga", "P", "P", "P", "P", "In", "In", "In", "Pd", "In", "Ga", "P", "Ga", "P", "Pd", "Pd", "Pd", "Pd", "Pd", "Pd", "In", "P", "Pd", "Pd", "Pd", "Pd", "Ga", "Pd", "Pd", "Ga", "In", "Pd", "P", "Pd", "Pd", "Pd", "Pd", "Pd", "P", "Pd", "Pd", "Pd", "Pd", "Pd", "Pd", "Pd", "Pd", "Pd", "Pd", "Pd", "Pd", "Pd", "Pd", "Pd", "Pd", "Pd", "Pd", "Pd", "Pd", "Pd", "Pd", "Pd", "Pd"], "cartesian_positions_angstrom": [[1.102, 5.825, -18.456], [-1.89, 4.567, -18.157], [-5.904, 7.568, -17.748], [-0.674, 0.74, -17.654], [-4.388, 3.831, -17.673], [-2.851, 8.05, -17.239], [-4.271, 6.172, -16.933], [0.11, 7.048, -16.577], [-4.61, 9.72, -16.683], [0.861, 4.365, -16.613], [-1.672, 3.026, -16.262], [-6.443, 5.178, -16.188], [0.553, 1.894, -15.757], [-1.319, 8.781, -15.562], [-3.706, 4.802, -15.163], [-4.814, 7.616, -15.126], [2.764, 5.771, -14.921], [0.415, 5.747, -14.692], [-1.799, 6.708, -14.376], [0.675, 8.03, -13.983], [0.92, 3.586, -13.92], [-2.853, 9.276, -13.764], [-6.769, 6.315, -13.582], [-2.373, 4.739, -13.165], [-0.915, 1.96, -12.914], [-5.093, 8.079, -12.416], [1.508, 5.674, -12.243], [-4.51, 5.077, -12.427], [-4.099, 10.585, -12.205], [-1.247, 8.165, -11.98], [-0.532, 4.324, -11.928], [-2.754, 3.228, -11.181], [1.943, 6.922, -10.095], [-5.817, 7.09, -10.091], [-3.857, 11.515, -10.012], [-1.998, 6.932, -9.921], [-3.949, 5.549, -10.036], [-0.042, 5.624, -9.826], [-2.034, 2.823, -8.061], [-5.903, 8.56, -8.032], [-1.99, 8.575, -7.997], [-3.952, 10.175, -8.023], [-3.995, 4.389, -7.96], [0.026, 4.286, -7.921], [-4.002, 5.714, -6.003], [-2.001, 7.021, -6.003], [4.002, 5.714, -6.003], [-6.003, 7.021, -6.003], [0.0, 5.714, -6.003], [2.001, 7.021, -6.003], [-4.002, 4.406, -4.002], [-2.001, 8.57, -4.002], [-4.002, 10.119, -4.002], [2.001, 2.857, -4.002], [0.0, 4.406, -4.002], [-2.001, 2.857, -4.002], [-4.002, 5.714, -2.001], [-2.001, 7.021, -2.001], [4.002, 5.714, -2.001], [-6.003, 7.021, -2.001], [0.0, 5.714, -2.001], [2.001, 7.021, -2.001], [-4.002, 4.406, 0.0], [-2.001, 8.57, 0.0], [-4.002, 10.119, 0.0], [2.001, 2.857, 0.0], [0.0, 4.406, 0.0], [-2.001, 2.857, 0.0], [-4.002, 5.714, 2.001], [-2.001, 7.021, 2.001], [4.002, 5.714, 2.001], [-6.003, 7.021, 2.001], [0.0, 5.714, 2.001], [2.001, 7.021, 2.001], [-4.002, 4.406, 4.002], [-2.001, 8.57, 4.002], [-4.002, 10.119, 4.002], [2.001, 2.857, 4.002], [0.0, 4.406, 4.002], [-2.001, 2.857, 4.002], [-4.002, 5.714, 6.003], [-2.001, 7.021, 6.003], [4.002, 5.714, 6.003], [-6.003, 7.021, 6.003], [0.0, 5.714, 6.003], [2.001, 7.021, 6.003], [-4.036, 10.084, 7.839], [-3.865, 4.385, 7.948], [-0.075, 4.337, 8.068], [-6.038, 8.533, 7.988], [-1.978, 8.692, 8.132], [-1.993, 2.576, 8.286], [-1.757, 6.132, 8.737], [3.457, 5.715, 9.872], [-4.086, 5.571, 9.998], [-5.772, 7.234, 10.173], [0.656, 4.91, 10.35], [-0.708, 7.235, 10.678], [-2.9, 7.914, 10.671], [1.614, 7.32, 10.812], [-5.353, 9.187, 11.356], [-1.933, 5.335, 11.4], [-4.207, 3.621, 11.648], [0.439, 1.608, 11.749], [-2.886, 10.241, 12.071], [-1.592, 3.186, 12.315], [-4.856, 6.329, 12.426], [0.369, 4.259, 12.716], [2.742, 5.6, 13.089], [-0.113, 6.956, 13.158], [-2.64, 6.98, 13.249], [-4.102, 8.778, 14.017], [-2.267, 4.648, 14.105], [-6.306, 7.529, 14.098], [-1.01, 9.676, 14.288], [-0.739, 2.25, 14.392], [1.403, 6.256, 14.812], [-3.211, 11.064, 15.161], [1.587, 4.052, 15.338], [-4.518, 6.349, 15.43], [-1.936, 7.418, 15.505], [0.796, 8.286, 15.67], [-0.968, 3.904, 16.003], [1.298, 1.818, 16.788], [-2.722, 4.978, 16.962], [2.718, 6.443, 16.699], [-4.079, 8.747, 16.798], [-1.346, 9.708, 16.962], [-0.041, 5.866, 16.738], [-3.372, 10.962, 18.202], [0.549, 8.182, 18.339], [1.871, 4.218, 18.177], [-4.722, 6.326, 18.286], [-2.106, 7.334, 18.244], [-0.765, 3.236, 18.108], [-4.118, 8.679, 19.582], [-0.15, 5.704, 19.442], [1.242, 1.927, 19.587], [-1.388, 9.638, 19.762], [-2.792, 4.831, 19.662], [2.52, 6.592, 19.433], [-4.772, 6.255, 21.034], [-0.757, 3.391, 20.898], [-3.485, 11.045, 20.972], [-2.017, 7.241, 20.928], [0.691, 7.972, 21.049], [1.836, 4.337, 21.013]]}}], "notes_on_the_results": {"notes": ["in all of its cells the two crystals have mixed, so the interface isn't abrupt: the barrier there is that of the mixed layer found, and not of the contact's own crystal and face, and the interface energy includes the heat of that reaction, as far as this thin cell and short search let it go", "the search could add or remove atoms at the chemical potentials given, as if from a reservoir, and the interface energy includes what that gained; had the two crystals been their only source, with pure elements left over or the alloy's proportions shifted, the same cells would give −2.24 J/m², or less if those elements reacted in turn"]}, "run_times": ["structure search with the learned potential PET-MAD, 8 runs (95 to 197 atoms): 488 to 1,492 s each on 16 vCPUs (AMD EPYC).", "r²SCAN relaxation in our DFT code, 4 runs (145 to 197 atoms): 183 to 648 s each on 16 vCPUs (AMD EPYC, Intel Xeon).", "r²SCAN single point in our DFT code (160 atoms): 462 s on 60 vCPUs (AMD EPYC).", "r²SCAN single point in our DFT code (197 atoms): 162 s on 60 vCPUs (AMD EPYC).", "r²SCAN single point in our DFT code, 2 runs (145 to 147 atoms): 259 to 298 s each on 16 vCPUs (AMD EPYC)."]}